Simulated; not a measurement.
{"series": "The ions of FeL (L neutral), in the gas", "what_changes": "the ligand L", "about": "These values are gathered from the members' own records, and the series may have further members that aren't given here. A pair of members is compared in the methods that have both. The methods disagree on it if two put it in opposite orders, each by more than any stated margin, and it's otherwise too close to tell if one is within that margin. Signs are counted likewise. A percentage is null where the mean size is within the margin. Agreement between methods doesn't show that they're right.", "quantities": [{"quantity": "the vertical ionisation energy, in eV", "methods_and_checks": ["Single points in PySCF, in a triple-zeta basis with diffuse functions (quadruple zeta for CCSD(T)), on ωB97X-D3(BJ) structures, with a shared spin–orbit shift and, unless the value is vertical, zero-point energy. A member may never have been made. The check that follows covers only the members that are marked as within it. On 24 measured vertical ionisation energies of transition metals' compounds (d⁰ and d¹⁰ halides and oxides, metallocenes and two carbonyls), ωB97M-V is off by a mean of 0.22 eV (2.3%), which passes the limit of 5% that was set beforehand, as do its trends."], "members": [{"member": "Fe(C6H6) (L = C6H6, benzene)", "note": "In ωB97M-V, Fe(C6H6) is a mixture of spins (⟨S²⟩ is 2.20, against 2.00 for a pure triplet), and no energy is corrected for that.", "ωB97M-V": 5.91, "PBE0-D3(BJ)": 5.97, "B2GP-PLYP-D3(BJ)": 5.82, "CCSD(T)": 6.26}, {"member": "Fe(cod) (L = cod, 1,5-cyclooctadiene)", "note": "In ωB97M-V, Fe(cod) is a mixture of spins (⟨S²⟩ is 2.52, against 2.00 for a pure triplet), and no energy is corrected for that.", "ωB97M-V": 5.47, "PBE0-D3(BJ)": 5.45, "r²SCAN-D4": 5.64, "B2GP-PLYP-D3(BJ)": 5.01}, {"member": "Fe(C4H6) (L = C4H6, butadiene)", "note": "In ωB97M-V, Fe(C4H6)⁺ at the neutral's structure is a mixture of spins (⟨S²⟩ is 4.07, against 3.75 for a pure quartet), and no energy is corrected for that.", "ωB97M-V": 6.73, "PBE0-D3(BJ)": 6.88, "r²SCAN-D4": 6.93, "B2GP-PLYP-D3(BJ)": 6.93, "CCSD(T)": 6.95}, {"member": "Fe(dmbd) (L = dmbd, 2,3-dimethylbutadiene)", "note": "In ωB97M-V, Fe(dmbd)⁺ at the neutral's structure is a mixture of spins (⟨S²⟩ is 4.12, against 3.75 for a pure quartet), and no energy is corrected for that.", "ωB97M-V": 6.36, "PBE0-D3(BJ)": 6.49, "r²SCAN-D4": 6.54, "B2GP-PLYP-D3(BJ)": 6.56, "CCSD(T)": 6.61}, {"member": "Fe(CO) (L = CO, carbonyl)", "note": "The methods disagree on the spin of Fe(CO): in CCSD(T) the triplet, at the anion's structure, is 0.06 eV below the relaxed quintet that is given, in electronic energy. The methods disagree on the spin of Fe(CO): the triplet is lower in ωB97M-V, by up to 0.18 eV. The relaxed Fe(CO) is taken as the quintet in every method.", "ωB97M-V": 6.32, "PBE0-D3(BJ)": 6.69, "r²SCAN-D4": 6.99, "B2GP-PLYP-D3(BJ)": 6.58, "CCSD(T)": 6.65}, {"member": "Fe(NO) (L = NO, nitrosyl)", "note": "The methods disagree on the spin of Fe(NO): the doublet is lower in ωB97M-V, by up to 0.10 eV. The relaxed Fe(NO) is taken as the quartet in every method. In ωB97M-V, Fe(NO)⁺ at the neutral's structure is a mixture of spins (⟨S²⟩ is 3.04, against 2.00 for a pure triplet), and no energy is corrected for that. Its own record has more doubts.", "ωB97M-V": 7.17, "PBE0-D3(BJ)": 7.37, "r²SCAN-D4": 7.34, "B2GP-PLYP-D3(BJ)": 7.38, "CCSD(T)": 7.21}, {"member": "Fe(PF3) (L = PF3, trifluorophosphine)", "note": "The methods disagree on the form of Fe(PF3): another is lower in ωB97M-V, by up to 0.23 eV. The methods disagree on the spin of Fe(PF3): the triplet is lower in ωB97M-V, by up to 0.07 eV. The relaxed Fe(PF3) is taken as the quintet in every method.", "ωB97M-V": 6.41, "PBE0-D3(BJ)": 6.71, "r²SCAN-D4": 6.96, "B2GP-PLYP-D3(BJ)": 6.66, "CCSD(T)": 6.72}]}, {"quantity": "the adiabatic ionisation energy, in eV", "methods_and_checks": ["Single points in PySCF, in a triple-zeta basis with diffuse functions (quadruple zeta for CCSD(T)), on ωB97X-D3(BJ) structures, with a shared spin–orbit shift and, unless the value is vertical, zero-point energy. A member may never have been made. Each ion has the lowest form that any start reached. Other isomers weren't searched for, and may lie lower. The check that follows covers only the members that are marked as within it. On 23 measured adiabatic ionisation energies of transition metals' compounds (small oxides, carbonyls, Cp compounds and three monofluorides), ωB97M-V is off by a mean of 0.22 eV (2.9%), which passes the limit of 5% that was set beforehand, as do its trends."], "members": [{"member": "Fe(C6H6) (L = C6H6, benzene)", "note": "ωB97M-V is 0.59 eV from CCSD(T) for this value, so the main value is unsure. In ωB97M-V, Fe(C6H6) is a mixture of spins (⟨S²⟩ is 2.20, against 2.00 for a pure triplet), and no energy is corrected for that. Its own record has more doubts.", "ωB97M-V": 5.42, "PBE0-D3(BJ)": 5.57, "r²SCAN-D4": 6.04, "B2GP-PLYP-D3(BJ)": 5.35, "CCSD(T)": 6.01}, {"member": "Fe(cod) (L = cod, 1,5-cyclooctadiene)", "note": "In ωB97M-V, Fe(cod) is a mixture of spins (⟨S²⟩ is 2.52, against 2.00 for a pure triplet), and no energy is corrected for that.", "ωB97M-V": 5.12, "PBE0-D3(BJ)": 5.22, "r²SCAN-D4": 5.58, "B2GP-PLYP-D3(BJ)": 4.74}, {"member": "Fe(C4H6) (L = C4H6, butadiene)", "note": "In the reference determinant of B2GP-PLYP-D3(BJ), Fe(C4H6)⁺ is a mixture of spins (⟨S²⟩ is 4.23, against 3.75 for a pure quartet), which makes B2GP-PLYP-D3(BJ) less sure.", "ωB97M-V": 6.25, "PBE0-D3(BJ)": 6.49, "r²SCAN-D4": 6.6, "B2GP-PLYP-D3(BJ)": 6.4, "CCSD(T)": 6.56}, {"member": "Fe(dmbd) (L = dmbd, 2,3-dimethylbutadiene)", "note": "In the reference determinant of B2GP-PLYP-D3(BJ), Fe(dmbd)⁺ is a mixture of spins (⟨S²⟩ is 4.30, against 3.75 for a pure quartet), which makes B2GP-PLYP-D3(BJ) less sure.", "ωB97M-V": 5.92, "PBE0-D3(BJ)": 6.15, "r²SCAN-D4": 6.25, "B2GP-PLYP-D3(BJ)": 6.13, "CCSD(T)": 6.23}, {"member": "Fe(CO) (L = CO, carbonyl)", "note": "It's within the check. The methods disagree on the spin of Fe(CO): in CCSD(T) the triplet, at the anion's structure, is 0.06 eV below the relaxed quintet that is given, in electronic energy. The methods disagree on the spin of Fe(CO): the triplet is lower in ωB97M-V, by up to 0.18 eV. The relaxed Fe(CO) is taken as the quintet in every method. ωB97M-V is 0.40 eV from CCSD(T) for this value, so the main value is unsure.", "ωB97M-V": 6.3, "PBE0-D3(BJ)": 6.71, "r²SCAN-D4": 7.06, "B2GP-PLYP-D3(BJ)": 6.6, "CCSD(T)": 6.7}, {"member": "Fe(NO) (L = NO, nitrosyl)", "note": "The methods disagree on the spin of Fe(NO): the doublet is lower in ωB97M-V, by up to 0.10 eV. The relaxed Fe(NO) is taken as the quartet in every method. In ωB97M-V, Fe(NO) is a mixture of spins (⟨S²⟩ is 5.19, against 3.75 for a pure quartet), and no energy is corrected for that. Its own record has more doubts.", "ωB97M-V": 7.07, "PBE0-D3(BJ)": 7.24, "r²SCAN-D4": 7.17, "B2GP-PLYP-D3(BJ)": 7.27, "CCSD(T)": 7.04}, {"member": "Fe(PF3) (L = PF3, trifluorophosphine)", "note": "The methods disagree on the form of Fe(PF3): another is lower in ωB97M-V, by up to 0.23 eV. The methods disagree on the spin of Fe(PF3): the triplet is lower in ωB97M-V, by up to 0.07 eV. The relaxed Fe(PF3) is taken as the quintet in every method.", "PBE0-D3(BJ)": 6.58, "r²SCAN-D4": 6.86, "B2GP-PLYP-D3(BJ)": 6.52, "CCSD(T)": 6.58}]}, {"quantity": "the adiabatic electron affinity, in eV", "methods_and_checks": ["Single points in PySCF, in a triple-zeta basis with diffuse functions (quadruple zeta for CCSD(T)), on ωB97X-D3(BJ) structures, with a shared spin–orbit shift and, unless the value is vertical, zero-point energy. A member may never have been made. Each ion has the lowest form that any start reached. Other isomers weren't searched for, and may lie lower. The check that follows covers only the members that are marked as within it. On 36 measured adiabatic electron affinities of transition metals' compounds (mostly oxides and carbonyls, with only two halides), ωB97M-V is off by a mean of 0.20 eV (9.8%), which passes the limit of 12% that was set beforehand, as do its trends."], "members": [{"member": "Fe(C6H6) (L = C6H6, benzene)", "note": "In ωB97M-V, Fe(C6H6) is a mixture of spins (⟨S²⟩ is 2.20, against 2.00 for a pure triplet), and no energy is corrected for that. The doublet of Fe(C6H6)⁻ lies too close to its quartet to be sure of its spin. Its own record has more doubts.", "ωB97M-V": 0.24, "PBE0-D3(BJ)": 0.49, "r²SCAN-D4": 0.62, "B2GP-PLYP-D3(BJ)": 0.19, "CCSD(T)": 0.5}, {"member": "Fe(cod) (L = cod, 1,5-cyclooctadiene)", "note": "Fe(cod)⁻ holds its electron so weakly that more diffuse functions might bind it markedly more. In ωB97M-V, Fe(cod) is a mixture of spins (⟨S²⟩ is 2.52, against 2.00 for a pure triplet), and no energy is corrected for that. Its own record has more doubts.", "ωB97M-V": 0.08, "PBE0-D3(BJ)": 0.22, "r²SCAN-D4": 0.23, "B2GP-PLYP-D3(BJ)": 0.06}, {"member": "Fe(C4H6) (L = C4H6, butadiene)", "note": "The methods disagree on the spin of Fe(C4H6)⁻: the sextet is lower in B2GP-PLYP-D3(BJ), by up to 0.07 eV. The relaxed Fe(C4H6)⁻ is taken as the quartet in every method. In ωB97M-V, Fe(C4H6)⁻ is a mixture of spins (⟨S²⟩ is 4.26, against 3.75 for a pure quartet), and no energy is corrected for that.", "ωB97M-V": 0.61, "PBE0-D3(BJ)": 0.48, "r²SCAN-D4": 0.53, "B2GP-PLYP-D3(BJ)": 0.43, "CCSD(T)": 0.51}, {"member": "Fe(dmbd) (L = dmbd, 2,3-dimethylbutadiene)", "note": "The methods disagree on the spin of Fe(dmbd)⁻: the quartet is lower in ωB97M-V, by up to 0.08 eV. The relaxed Fe(dmbd)⁻ is taken as the sextet in every method. In ωB97M-V the relaxed Fe(dmbd)⁻ is 0.05 eV higher than at the neutral's structure, so it isn't that method's lowest form.", "ωB97M-V": 0.48, "PBE0-D3(BJ)": 0.53, "r²SCAN-D4": 0.54, "B2GP-PLYP-D3(BJ)": 0.55, "CCSD(T)": 0.64}, {"member": "Fe(CO) (L = CO, carbonyl)", "note": "The methods disagree on the spin of Fe(CO): in CCSD(T) the triplet, at the anion's structure, is 0.06 eV below the relaxed quintet that is given, in electronic energy. The methods disagree on the spin of Fe(CO): the triplet is lower in ωB97M-V, by up to 0.18 eV. The relaxed Fe(CO) is taken as the quintet in every method. In ωB97M-V the neutral is 0.14 eV lower at the anion's structure than at its own, so it has a lower form. Its own record has more doubts.", "ωB97M-V": 0.97, "PBE0-D3(BJ)": 0.84, "r²SCAN-D4": 0.89, "B2GP-PLYP-D3(BJ)": 0.72, "CCSD(T)": 1.2}, {"member": "Fe(NO) (L = NO, nitrosyl)", "note": "The methods disagree on the spin of Fe(NO): the doublet is lower in ωB97M-V, by up to 0.10 eV. The relaxed Fe(NO) is taken as the quartet in every method. In ωB97M-V, Fe(NO) is a mixture of spins (⟨S²⟩ is 5.19, against 3.75 for a pure quartet), and no energy is corrected for that. Its own record has more doubts.", "ωB97M-V": 1.44, "PBE0-D3(BJ)": 1.23, "r²SCAN-D4": 1.29, "B2GP-PLYP-D3(BJ)": 1.32, "CCSD(T)": 1.45}, {"member": "Fe(PF3) (L = PF3, trifluorophosphine)", "note": "The methods disagree on the form of Fe(PF3): another is lower in ωB97M-V, by up to 0.23 eV. The methods disagree on the spin of Fe(PF3): the triplet is lower in ωB97M-V, by up to 0.07 eV. The relaxed Fe(PF3) is taken as the quintet in every method. Its own record has more doubts.", "PBE0-D3(BJ)": 0.92, "r²SCAN-D4": 1.02, "B2GP-PLYP-D3(BJ)": 0.86, "CCSD(T)": 1.39}]}, {"quantity": "the peak of the total cross section for ionisation by electrons, in Å²", "methods_and_checks": ["The binary-encounter-Bethe (BEB) model, on PySCF's Hartree–Fock orbitals with its threshold moved to DFT's ionisation energy, or on G₀W₀'s levels from ωB97X-D3(BJ). Both have core potentials beyond Ne. On 1 measured peak cross section of a transition metal's compound, BEB on Hartree–Fock's levels is off by 0.30 Å² (2.0%), but that is too few to judge."], "members": [{"member": "Fe(C6H6) (L = C6H6, benzene)", "note": "In ωB97M-V, Fe(C6H6) is a mixture of spins (⟨S²⟩ is 2.20, against 2.00 for a pure triplet), and no energy is corrected for that.", "BEB on Hartree–Fock's levels": 17.2, "BEB on G₀W₀'s levels": 20.4}, {"member": "Fe(cod) (L = cod, 1,5-cyclooctadiene)", "note": "In ωB97M-V, Fe(cod) is a mixture of spins (⟨S²⟩ is 2.52, against 2.00 for a pure triplet), and no energy is corrected for that.", "BEB on Hartree–Fock's levels": 23.6, "BEB on G₀W₀'s levels": 27.6}, {"member": "Fe(C4H6) (L = C4H6, butadiene)", "BEB on Hartree–Fock's levels": 13.0, "BEB on G₀W₀'s levels": 15.1}, {"member": "Fe(dmbd) (L = dmbd, 2,3-dimethylbutadiene)", "BEB on Hartree–Fock's levels": 18.1, "BEB on G₀W₀'s levels": 21.1}, {"member": "Fe(CO) (L = CO, carbonyl)", "note": "The methods disagree on the spin of Fe(CO): in CCSD(T) the triplet, at the anion's structure, is 0.06 eV below the relaxed quintet that is given, in electronic energy. The methods disagree on the spin of Fe(CO): the triplet is lower in ωB97M-V, by up to 0.18 eV. The relaxed Fe(CO) is taken as the quintet in every method.", "BEB on Hartree–Fock's levels": 6.71, "BEB on G₀W₀'s levels": 7.75}, {"member": "Fe(NO) (L = NO, nitrosyl)", "note": "The methods disagree on the spin of Fe(NO): the doublet is lower in ωB97M-V, by up to 0.10 eV. The relaxed Fe(NO) is taken as the quartet in every method. In ωB97M-V, Fe(NO) is a mixture of spins (⟨S²⟩ is 5.19, against 3.75 for a pure quartet), and no energy is corrected for that.", "BEB on Hartree–Fock's levels": 6.4, "BEB on G₀W₀'s levels": 7.43}, {"member": "Fe(PF3) (L = PF3, trifluorophosphine)", "note": "The methods disagree on the spin of Fe(PF3): the triplet is lower in ωB97M-V, by up to 0.07 eV. The relaxed Fe(PF3) is taken as the quintet in every method. The methods disagree on the form of Fe(PF3): another is lower in ωB97M-V, by up to 0.23 eV.", "BEB on Hartree–Fock's levels": 8.93, "BEB on G₀W₀'s levels": 10.8}], "agreement": {"BEB on G₀W₀'s levels against BEB on Hartree–Fock's levels": {"on_each_member's_sign": {"agree": 7, "disagree": 0}, "on_each_pair's_order": {"agree": 21, "disagree": 0}, "mean_difference": 2.32, "mean_absolute_difference_as_percent_of_the_mean_size": 17.3, "mean_absolute_difference_in_changes_between_members_as_percent_of_their_mean_size": 17.4}}}, {"quantity": "the mean static electronic polarisability, in Å³", "methods_and_checks": ["ωB97M-V without its VV10 term, in PySCF, with all electrons in x2c-TZVPPall and diffuse functions. The polarisability is the electronic part alone, from the dipole in small static fields. The check that follows covers only the members that are marked as within it. On 16 measured polarisabilities (of hydrides, halides, three metallocenes and OsO4), ωB97M-V is off by a mean of 0.31 Å³ (3.6%), which passes the limit of 6% that was set beforehand, as do its trends."], "members": [{"member": "Fe(C6H6) (L = C6H6, benzene)", "note": "In ωB97M-V, Fe(C6H6) is a mixture of spins (⟨S²⟩ is 2.20, against 2.00 for a pure triplet), and no energy is corrected for that.", "ωB97M-V": 13.4}, {"member": "Fe(cod) (L = cod, 1,5-cyclooctadiene)", "note": "In ωB97M-V, Fe(cod) is a mixture of spins (⟨S²⟩ is 2.52, against 2.00 for a pure triplet), and no energy is corrected for that.", "ωB97M-V": 18.5}, {"member": "Fe(C4H6) (L = C4H6, butadiene)", "ωB97M-V": 13.8}, {"member": "Fe(dmbd) (L = dmbd, 2,3-dimethylbutadiene)", "ωB97M-V": 18.2}, {"member": "Fe(CO) (L = CO, carbonyl)", "note": "The methods disagree on the spin of Fe(CO): in CCSD(T) the triplet, at the anion's structure, is 0.06 eV below the relaxed quintet that is given, in electronic energy. The methods disagree on the spin of Fe(CO): the triplet is lower in ωB97M-V, by up to 0.18 eV. The relaxed Fe(CO) is taken as the quintet in every method.", "ωB97M-V": 11.9}, {"member": "Fe(NO) (L = NO, nitrosyl)", "note": "The methods disagree on the spin of Fe(NO): the doublet is lower in ωB97M-V, by up to 0.10 eV. The relaxed Fe(NO) is taken as the quartet in every method. In ωB97M-V, Fe(NO) is a mixture of spins (⟨S²⟩ is 5.19, against 3.75 for a pure quartet), and no energy is corrected for that.", "ωB97M-V": 9.41}, {"member": "Fe(PF3) (L = PF3, trifluorophosphine)", "note": "The methods disagree on the spin of Fe(PF3): the triplet is lower in ωB97M-V, by up to 0.07 eV. The relaxed Fe(PF3) is taken as the quintet in every method. The methods disagree on the form of Fe(PF3): another is lower in ωB97M-V, by up to 0.23 eV.", "ωB97M-V": 13.3}]}]}